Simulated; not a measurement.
{"formula": "RbBi2(SeO3)F5", "space_group": "P2_1/c", "property": "orbital make-up of the electronic states", "method": {"name": "r²SCAN, with Löwdin's projections of the states", "program": "our DFT code", "known_error": "In our tests on 61 crystals, our DFT code and VASP agreed within 0.05 eV on a centre and 1 point on a share nine times in ten, but another choice of orbitals often changes a share by 10 to 60% of itself, and typically moves a centre by 0.1 eV, or by 0.3 for an early metal's d and 0.7 for a metal's p."}, "notes": ["Our DFT code projects the states on free atoms' orbitals, made orthogonal by Löwdin's method, and our own script averages over energy, so counts and shares are approximate.", "A shell's centre is the mean energy of the middle 80% of its filled states, over all its element's atoms, and its marks are the means around their 10% and 90% points. Its count includes its share of the bonds, so a formally empty shell has one too.", "What a shell has below the lowest energy that is counted, as in the 2s bands of N, O and F, is left out, so its count can be short.", "Energies are from the valence-band top, and states are counted down to −12 eV, or −17 for Rb 4p and Bi 6s. A shell may have gaps between its marks, so its centre is a mean and needn't be a level. Weight in a distant band can pull a mark far out, and the centre too.", "The shares of the highest filled and the lowest empty state are means over any states that are degenerate with them. Those within 0.3 eV can differ, since a flatter band nearby can outweigh that state.", "The rest of the states lies in shells that aren't named, such as most elements' outer s, or in no orbital, as between the atoms. Most metals' empty p shells aren't projected on, so their neighbours' counts and shares take in part of that weight.", "These states are calculated without spin–orbit coupling, which would split Bi 6p, Rb 4p and Se 4p.", "The remaining notes are on the crystal's structure and ground state.", "With spin–orbit coupling a gap in r²SCAN is usually too narrow, so it needn't be nearer the real one than the gap without."], "caution": "The crystal's structure or ground state is in some doubt; see the notes after the results.", "values": {"filled_shells": {"Rb 4p": {"electrons_per_atom": 6.0, "centre_eV": -8.42, "lower_mark_eV": -8.5, "upper_mark_eV": -8.1}, "Bi 6s": {"electrons_per_atom": 1.8, "centre_eV": -7.92, "lower_mark_eV": -10.3, "upper_mark_eV": -1.1}, "Bi 6p": {"electrons_per_atom": 1.1, "centre_eV": -4.4, "lower_mark_eV": -6.3, "upper_mark_eV": -1.9}, "Se 4p": {"electrons_per_atom": 2.1, "centre_eV": -4.89, "lower_mark_eV": -6.8, "upper_mark_eV": -1.4}, "O 2p": {"electrons_per_atom": 4.9, "centre_eV": -2.86, "lower_mark_eV": -6.8, "upper_mark_eV": -0.9}, "F 2p": {"electrons_per_atom": 5.7, "centre_eV": -3.19, "lower_mark_eV": -5.0, "upper_mark_eV": -2.1}}, "shares_within_0.3_eV_of_the_valence_band_top_percent": {"O 2p": 44, "F 2p": 29, "Bi 6s": 22, "Bi 6p": 3, "Se 4p": 1, "the rest": 2}, "shares_within_0.3_eV_of_the_conduction_band_bottom_percent": {"Bi 6p": 49, "Se 4p": 21, "O 2p": 8, "F 2p": 5, "the rest": 17}, "shares_of_the_highest_filled_state_percent": {"O 2p": 46, "F 2p": 28, "Bi 6s": 23, "Bi 6p": 2, "Se 4p": 1, "the rest": 1}, "shares_of_the_lowest_empty_state_percent": {"Bi 6p": 60, "Se 4p": 11, "O 2p": 6, "F 2p": 6, "the rest": 17}}, "structure": {"cell": {"a": 9.493, "b": 8.86, "c": 8.954, "beta": 91.8}, "sites": [["Rb", "4e", 0.0128, 0.2431, 0.0213], ["Bi", "4e", 0.2571, 0.507, 0.2638], ["Bi", "4e", 0.2925, 0.5313, 0.7694], ["Se", "4e", 0.4811, 0.242, 0.4763], ["O", "4e", 0.3646, 0.7311, 0.9232], ["O", "4e", 0.4868, 0.6092, 0.6394], ["O", "4e", 0.4971, 0.0913, 0.3577], ["F", "4e", 0.0308, 0.0118, 0.7596], ["F", "4e", 0.1739, 0.748, 0.2154], ["F", "4e", 0.2098, 0.0236, 0.5119], ["F", "4e", 0.2154, 0.0134, 0.0117], ["F", "4e", 0.2335, 0.2466, 0.7663]], "relaxed_in": "r²SCAN", "starting_structure": "a measured one from the Crystallography Open Database"}, "ground_state": {"method": "r²SCAN", "program": "our DFT code", "energy_above_hull_meV_per_atom": 0, "magnetic_order": "none"}, "notes_on_the_results": {"notes": ["The highest energy at which Rb 4p holds most of the states is −8.26 eV, with no empty range between that and the next filled states.", "The remaining notes are on the crystal's structure and ground state.", "The crystal's relaxation began in space group P-1 with 48 atoms in the primitive cell, and ended within 0.03 Å of the higher symmetry of space group P2_1/c.", "The ground state's band edges weren't searched for again with spin–orbit coupling, so its gap with that may be too wide.", "Without spin–orbit coupling, a wide gap in r²SCAN of an oxide of Bi is typically within about 10% of the measured edge of absorption."]}, "run_times": {"this_property": ["Our DFT code, r²SCAN single point with density of states (48 atoms, 3×3×3 k-mesh, 294-point k-mesh for the density of states): 2.2 min on 16 vCPUs (AMD EPYC)."]}}